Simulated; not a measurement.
{"guest": "N", "face": "Mo(100)", "about": "N on the face and between the atoms under it. That bears on whether it gathers at the face of a growing film of Mo, or is buried in it.", "coverage": "8 N atoms in the cell, or 10.1 on each nm². One goes under the face while the others stay on their sites.", "method": "Plane-wave PAW DFT in VASP 6.6.1, with its usual datasets at 450 eV. rev-vdW-DF2 made the structures, from the proposals of the learned potential PET-MAD. RPBE, BEEF-vdW and r²SCAN+rVV10 are single points on those, with all lengths scaled to each one's own lattice. The face is an ideal one, in a small cell with no other defect, and energies are electronic unless they say otherwise. The slab is Mo56, 9.3 Å thick with its lowest 16 atoms held, in a cell of 0.79 nm² by 22.9 Å. Its k-mesh is 3×3 for structures and 4×4 shifted for energies, which are extrapolated from a Gaussian smearing of 0.2 eV, and have a dipole correction. The slab's runs have no spin, and each state was tested for a magnet from one start in rev-vdW-DF2. Against rev-vdW-DF2's, lengths are +0.9% in RPBE, +0.6% in BEEF-vdW, +0.0% in r²SCAN+rVV10. A depth is measured from the surface that a ball of radius 4 Å traces as it rolls over the film's nuclei. An atom is on the face where that is negative, shallow down to 2.15 Å, and deep from there to 4.3 Å.", "search": "PET-MAD relaxed 64 layers on the lone atom's sites, and DFT 1 of them. The layer is the lowest whose atoms all stay apart and on the face. The atom that goes under is PET-MAD's most weakly bound, among those whose removal moves no other by over 0.9 Å, if there are any. PET-MAD relaxed 480 starts of that atom, on the face and under it, and found 100 minima that leave the other atoms on their sites. DFT relaxed the lowest few of each zone, and also started in up to three shallow holes where PET-MAD has no minimum. A zone's state is the lowest that ended there. Any structure in which whole planes of the film had slid was set aside, even if lower, since these values are for the unfaulted film. PET-MAD then tried 192 bands between near minima, and 96 pushes of the atom. A top is the highest saddle that DFT converged on the lowest route that was found between two states, and was followed down on both sides. A route may begin at any site on the face whose depth is less than −0.8 Å, since moves along the face are taken to be easier. A lower state or route may exist, and a hop this near the face needn't have the bulk's barrier. Last, as a test, each buried state with a film atom over 0.6 Å off its clean site was shaken at random, by about 0.08 Å an atom, and relaxed again. One such shake can miss an unstable state.", "known_errors": ["Our check against measurements, mostly quoted ones, had only lone atoms in pure metals, with no halogen and only two on a lattice site. It added the interstitials' zero-point energies. For the deepest H's energy against the enthalpy of solution in the bulk, in 14 cases (H), rev-vdW-DF2 was off by a mean 0.11 eV (24% of their mean size), and by 21% in the changes between them, which met our mark. The first figure is 42% in RPBE, 52% in BEEF-vdW and 23% in r²SCAN+rVV10. For the face's state against the deepest, beside the enthalpy of segregation, in 15 cases (C, S, Si and H), rev-vdW-DF2 was off by a mean 0.29 eV (23% of their mean size), and by 56% in the changes between them, which missed our mark. The first figure is 25% in RPBE, 25% in BEEF-vdW and 30% in r²SCAN+rVV10. Those on a lattice site were off by 0.70 eV (50%) and 0.75 eV (79%), against measurements that we had marked beforehand as weak.", "For the barriers against measured ones, most of which are of diffusion in the bulk and were set beside the inner hop's, in 15 cases (C, H, N and O), rev-vdW-DF2 was off by a mean 0.24 eV (18% of their mean size), and by 34% in the changes between them, which missed our mark. The first figure is 17% in RPBE, 19% in BEEF-vdW and 19% in r²SCAN+rVV10.", "In random samples, the differences between a case's states and tops moved by a mean 0.01 eV (1% of their mean size) and at most 0.10 eV, in 174 cases, with two more k-points each way in rev-vdW-DF2. Lone atoms' formation energies then moved by a mean 0.01 eV (1% of their mean size) and at most 0.14 eV, in 171 cases. The Bader charges' grid wasn't tested.", "Our DFT code, a second code with its own datasets, differed on the energies between states and tops by a mean 0.02 eV (1% of their mean size) and at most 0.14 eV, in 122 cases, and in r²SCAN+rVV10 by a mean 0.02 eV (1% of their mean size) and at most 0.15 eV, in 122 cases. It didn't repeat the formation energies.", "On lattice sites, a larger slab moved those differences in rev-vdW-DF2 by a mean 0.11 eV (13% of their mean size) and at most 0.53 eV, in 18 cases, and the formation energies by a mean 0.09 eV (5% of their mean size) and at most 0.59 eV, in 20 cases.", "Between the atoms, a larger slab moved those differences in rev-vdW-DF2 by a mean 0.08 eV (4% of their mean size) and at most 0.37 eV, in 9 cases, and the formation energies by a mean 0.05 eV (4% of their mean size) and at most 0.20 eV, in 9 cases.", "With three times the starts, on the same potential, 1 of 119 states and 1 of 15 tops were new or over 0.05 eV lower."], "states": {"on the face": {"mean_formation_energy_eV": {"from": "NH3 less 3/2 H2, in the gas", "rev-vdW-DF2": -1.22, "RPBE": -0.64, "BEEF-vdW": -0.94, "r²SCAN+rVV10": -1.14, "range": "0.58 eV, 59% of their mean size", "signs": "agree"}, "in_rev-vdW-DF2": {"depth_Å": -0.88, "height_over_the_clean_face's_outermost_atoms_Å": 0.53, "nearest_neighbours_Å": {"Mo": [2.03, 2.18, 2.19, 2.31, 2.31]}, "nearest_other_guest_Å": 2.96, "bader_charge_e": -1.37, "largest_move_of_a_film_atom_Å": 0.36, "strain_energy_of_the_film_without_its_guests_on_the_structures_mesh_eV": 3.97, "wavenumbers_cm-1": "296 398 509", "it_and_its_neighbours_Å": "N 0.00 0.00 0.53; Mo -0.06 -0.06 -1.49; Mo -2.16 -0.20 0.32; Mo -0.20 -2.17 0.32; Mo -0.20 2.29 0.32; Mo 2.29 -0.20 0.32; N -2.36 -2.36 0.53; N -2.36 2.09 0.53; N -4.45 4.45 0.53; N 2.09 2.09 0.53; N 4.45 0.00 0.53; N 0.00 -4.45 0.53; N 2.09 -2.36 0.53"}}, "shallow": {"energy_over_that_on_the_face_eV": {"rev-vdW-DF2": 1.67, "RPBE": 1.26, "BEEF-vdW": 1.43, "r²SCAN+rVV10": 1.51, "range": "0.41 eV, 28% of their mean size", "signs": "agree"}, "in_rev-vdW-DF2": {"depth_Å": 1.08, "height_over_the_clean_face's_outermost_atoms_Å": -1.06, "nearest_neighbours_Å": {"Mo": [2.01, 2.12, 2.14, 2.17, 2.23, 2.31]}, "nearest_other_guest_Å": 2.91, "bader_charge_e": -1.35, "largest_move_of_a_film_atom_Å": 1.27, "strain_energy_of_the_film_without_its_guests_on_the_structures_mesh_eV": 4.37, "wavenumbers_cm-1": "359 416 601", "it_and_its_neighbours_Å": "N 0.00 0.00 -1.06; Mo 0.64 0.69 0.71; Mo 0.02 0.08 -3.17; Mo 0.02 -2.11 -1.42; Mo -2.13 0.05 -1.45; Mo 2.20 0.08 -1.42; Mo 0.00 2.29 -1.39; N 2.39 -4.36 0.58; N 2.44 -0.19 0.69; N -0.32 2.44 0.72; N -2.37 -0.10 0.63; N 0.02 -2.43 0.58; N -4.44 2.19 0.64; N -2.35 -4.32 0.60"}}, "deep": {"energy_over_that_on_the_face_eV": {"rev-vdW-DF2": 2.03, "RPBE": 1.95, "BEEF-vdW": 2.07, "r²SCAN+rVV10": 2.05, "range": "0.12 eV, 6% of their mean size", "signs": "agree"}, "in_rev-vdW-DF2": {"depth_Å": 2.46, "height_over_the_clean_face's_outermost_atoms_Å": -2.83, "nearest_neighbours_Å": {"Mo": [1.97, 1.99, 2.16, 2.16, 2.17, 2.17]}, "nearest_other_guest_Å": 4.62, "bader_charge_e": -1.44, "largest_move_of_a_film_atom_Å": 0.58, "strain_energy_of_the_film_without_its_guests_on_the_structures_mesh_eV": 4.48, "wavenumbers_cm-1": "409 415 743", "it_and_its_neighbours_Å": "N 0.00 0.00 -2.83; Mo 0.01 0.00 -0.86; Mo 0.00 0.00 -4.82; Mo 2.16 -0.01 -2.96; Mo 0.00 2.16 -2.95; Mo 0.00 -2.17 -2.97; Mo -2.17 0.00 -2.96; N -2.21 -2.23 0.60; N -2.28 2.24 0.60; N -4.33 -4.32 0.55; N 2.19 2.16 0.62; N -4.41 0.15 0.66; N 0.16 -4.43 0.66; N 2.24 -2.27 0.60"}}}, "barriers": {"rates": "By transition-state theory for one atom, at kT/h over the highest in free energy of the top and the two states, with no tunnelling or count of equivalent paths. Only that atom vibrates, harmonically and as in rev-vdW-DF2, with modes under 50 cm⁻¹ raised to that. At a top it has the two modes across its own motion.", "°C": [200, 300, 400], "from the face to the shallow state": "Unknown, which doesn't show that it's high. The search hadn't ended after 110 DFT calculations.", "from the shallow state to the deep state": {"route": "PET-MAD's route has 15 saddles, of which DFT tried the highest 4.", "inward": {"no_single_barrier_or_rate": "In rev-vdW-DF2 on the structures' mesh, the route passes a minimum 1.60 eV under this state, at a depth of -0.9 Å, from which it has to climb 3.29 eV. That minimum would hold the atom, and the top's height wouldn't give the time that this way takes.", "top_over_this_state_eV": {"rev-vdW-DF2": 1.67, "RPBE": 1.84, "BEEF-vdW": 1.81, "r²SCAN+rVV10": 1.98, "range": "0.31 eV, 17% of their mean size"}}, "outward": {"no_single_barrier_or_rate": "In rev-vdW-DF2 on the structures' mesh, the route passes a minimum 2.01 eV under this state, at a depth of -0.9 Å, from which it has to climb 3.28 eV. That minimum would hold the atom, and the top's height wouldn't give the time that this way takes.", "top_over_this_state_eV": {"rev-vdW-DF2": 1.31, "RPBE": 1.15, "BEEF-vdW": 1.18, "r²SCAN+rVV10": 1.44, "range": "0.29 eV, 23% of their mean size"}}, "top_in_rev-vdW-DF2": {"depth_Å": 2.01, "height_over_the_clean_face's_outermost_atoms_Å": -2.23, "nearest_neighbours_Å": {"Mo": [1.92, 1.92, 1.94, 1.96]}, "nearest_other_guest_Å": 3.42, "bader_charge_e": -1.33, "largest_move_of_a_film_atom_Å": 0.62, "strain_energy_of_the_film_without_its_guests_on_the_structures_mesh_eV": 4.82, "wavenumbers_cm-1": "623 719", "it_and_its_neighbours_Å": "N 0.00 0.00 -2.23; Mo -1.19 -1.26 -3.06; Mo 1.27 1.18 -3.06; Mo 1.23 -1.21 -1.34; Mo -1.17 1.22 -1.23; N -3.17 -1.07 0.60; N -3.36 3.25 0.57; N 3.33 -3.52 0.55; N 1.02 3.33 0.62; N 3.34 0.88 0.65; N -1.25 -3.44 0.64; N 1.28 -1.34 0.64"}, "minima_on_its_two_sides_in_rev-vdW-DF2": {"outer": {"is": "shallow", "depth_Å": 0.96, "eV_against_the_top_on_the_structures_mesh": -0.91}, "inner": {"is": "deep", "depth_Å": 2.71, "eV_against_the_top_on_the_structures_mesh": -0.47}}}}, "run_times": ["rev-vdW-DF2 single points on a crystal at several volumes in VASP (1 atoms): 353 s on 16 vCPUs (AMD EPYC).", "RPBE single points on a crystal at several volumes in VASP (1 atoms): 25 s on 16 vCPUs (AMD EPYC).", "BEEF-vdW single points on a crystal at several volumes in VASP (1 atoms): 420 s on 16 vCPUs (AMD EPYC).", "r²SCAN+rVV10 single points on a crystal at several volumes in VASP (1 atoms): 94 s on 16 vCPUs (AMD EPYC).", "a search with the learned potential PET-MAD, 10 runs (56 to 64 atoms): 28 to 5,660 s each on 16 vCPUs (AMD EPYC, Intel Xeon).", "rev-vdW-DF2 relaxation of a slab in VASP, with the learned potential PET-MAD choosing the steps, 22 runs (56 to 64 atoms): 955 to 6,010 s each on 16 vCPUs (AMD EPYC, Intel Xeon).", "rev-vdW-DF2 single point on a slab in VASP, with Bader's charges by critic2, 9 runs (56 to 64 atoms): 784 to 1,735 s each on 16 vCPUs (AMD EPYC, Intel Xeon).", "RPBE, BEEF-vdW and r²SCAN+rVV10 single points on a slab in VASP, 7 runs (56 to 64 atoms): 3,582 to 7,308 s each on 16 vCPUs (AMD EPYC, Intel Xeon).", "rev-vdW-DF2 test for spin in VASP (56 atoms): 5,127 s on 16 vCPUs (AMD EPYC).", "rev-vdW-DF2 test for spin, force constants of a guest, and single point without it in VASP, 6 runs (64 atoms): 4,494 to 20,956 s each on 16 vCPUs (AMD EPYC, Intel Xeon).", "rev-vdW-DF2 band between two minima in VASP, with the learned potential PET-MAD choosing the steps, 3 runs (64 atoms): 13,280 to 28,973 s each on 32 vCPUs (AMD EPYC).", "rev-vdW-DF2 search for a saddle in VASP, with the learned potential PET-MAD choosing the steps, 8 runs (64 atoms): 1,927 to 7,179 s each on 16 vCPUs (AMD EPYC).", "rev-vdW-DF2 relaxations from a saddle's two sides in VASP, with the learned potential PET-MAD choosing the steps, 2 runs (64 atoms): 2,574 to 7,492 s each on 16 vCPUs (AMD EPYC).", "rev-vdW-DF2 relaxation of a molecule, and its single points in four functionals, in VASP, 2 runs (2 to 4 atoms): 132 to 197 s each on 16 vCPUs (AMD EPYC, Intel Xeon)."]}